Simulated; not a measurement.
{"formula": "AgAl(SO4)2", "space_group": "C2/m", "property": "Seebeck coefficient against doping and temperature", "of": {"carriers": "holes"}, "method": {"name": "Boltzmann equation at a constant relaxation time, on r²SCAN's bands with spin–orbit coupling", "program": "The DFT code and BoltzTraP2 26.3.1", "known_error": "In our only tests with gaps over 1 eV in r²SCAN, on three oxides and TiCoSb, whose gaps reach 2.2 eV, it fell short of all 14 measured coefficients, typically by a third."}, "notes": ["BoltzTraP2 interpolated the bands from 193 k-points that symmetry leaves distinct, and misses further points near the edges by about 1 meV.", "Each mass is that of one parabolic band with as many holes and the same conductivity or Seebeck coefficient.", "The values without an axis are for grains of all orientations side by side. In so low a symmetry the axes are the conductivity's principal ones, which are found anew at each doping and temperature.", "While one sign of carrier conducts, the coefficient depends on how the relaxation time changes with energy, and not on its length. The second set of values has scattering in proportion to the density of states, which in doped crystals missed measurements by more, nearly always falling short, and sometimes had the wrong sign.", "Doping only moves the Fermi level in the static crystal's bands, which is crude at 10²¹ per cm³. Phonon drag and polarons are left out, and whether the crystal can be so doped or so heated isn't calculated.", "The remaining notes are on the crystal's structure and ground state.", "r²SCAN puts Cu's and Ag's filled d levels too high, so such a compound's gap is typically 0.8 to 1.5 eV too narrow, and can close."], "caution": "Some of these results are doubtful; see the notes after them.", "values": {"net_doping_per_cm3": [1e+18, 1e+19, 1e+20, 1e+21], "seebeck_coefficient_microvolt_per_K": {"300 K": [763, 565, 366, 170], "600 K": [799, 600, 402, 200], "900 K": [815, 617, 418, 216]}, "seebeck_coefficient_with_scattering_by_density_of_states_microvolt_per_K": {"300 K": [719, 520, 324, 137], "600 K": [781, 582, 384, 185], "900 K": [809, 610, 412, 212]}, "seebeck_coefficient_by_axis_microvolt_per_K": {"best conducting": {"300 K": [753, 554, 356, 159], "600 K": [790, 592, 393, 191], "900 K": [808, 609, 410, 208]}, "second": {"300 K": [780, 581, 383, 187], "600 K": [814, 615, 417, 215], "900 K": [828, 630, 431, 229]}, "third": {"300 K": [772, 574, 375, 176], "600 K": [801, 602, 404, 200], "900 K": [816, 617, 418, 216]}}, "conductivity_over_relaxation_time_1e18_per_ohm_m_s": {"300 K": [0.0041, 0.041, 0.41, 3.7], "600 K": [0.0025, 0.025, 0.25, 2.3], "900 K": [0.0017, 0.017, 0.17, 1.6]}, "conductivity_over_relaxation_time_by_axis_1e18_per_ohm_m_s": {"best conducting": {"300 K": [0.0072, 0.072, 0.71, 6.2], "600 K": [0.004, 0.04, 0.4, 3.6], "900 K": [0.0027, 0.027, 0.27, 2.4]}, "second": {"300 K": [0.0032, 0.032, 0.31, 3.0], "600 K": [0.0022, 0.022, 0.22, 2.1], "900 K": [0.0016, 0.016, 0.16, 1.5]}, "third": {"300 K": [0.0021, 0.021, 0.21, 1.9], "600 K": [0.0013, 0.013, 0.13, 1.2], "900 K": [0.00091, 0.0091, 0.09, 0.84]}}, "fermi_level_below_the_valence_band_top_eV": {"300 K": [-0.18, -0.12, -0.06, 0.01], "600 K": [-0.4, -0.29, -0.17, -0.04], "900 K": [-0.64, -0.47, -0.29, -0.1]}, "conductivity_mass_in_electron_masses": {"300 K": [6.8, 6.8, 6.9, 7.6], "600 K": [11, 11, 11, 12], "900 K": [16, 16, 16, 18]}, "seebeck_mass_in_electron_masses": {"300 K": [8.1, 8.1, 8.0, 7.3], "600 K": [5.3, 5.3, 5.3, 4.8], "900 K": [4.0, 4.0, 4.0, 3.7]}, "highest_power_factor_over_relaxation_time_1e10_W_per_m_K2_s": {"300 K": 11, "600 K": 9.1, "900 K": 7.4}, "doping_at_that_power_factor_per_cm3": {"300 K": 8e+20, "600 K": 1e+21, "900 K": 1e+21}, "seebeck_coefficient_at_that_power_factor_microvolt_per_K": {"300 K": 186, "600 K": 200, "900 K": 216}, "gap_of_these_bands_eV": 4.05}, "structure": {"cell": {"a": 7.917, "b": 5.048, "c": 7.249, "beta": 88.93}, "sites": [["Ag", "2a", 0, 0, 0], ["Al", "2c", 0, 0, 0.5], ["S", "4i", 0.3564, 0, 0.29], ["O", "4i", 0.2275, 0, 0.4394], ["O", "4i", 0.2888, 0, 0.1065], ["O", "8j", 0.0347, 0.2613, 0.6851]], "relaxed_in": "r²SCAN", "starting_structure": "a calculated one, made by putting other elements into a structure from the Materials Project or the Crystallography Open Database and relaxing it with the learned potential PET-OMat"}, "ground_state": {"method": "r²SCAN", "program": "dft", "energy_above_hull_meV_per_atom": 5, "magnetic_order": "none"}, "notes_on_the_results": {"notes": ["The holes are so heavy that they may hop rather than move in bands, which the calculation assumes.", "The bands have a gap of 4.05 eV, against a gap of 4.11 eV without spin–orbit coupling.", "Within 0.3 eV of their top, the valence bands have maxima at a point near k = (0, 0.69, 0.5) (2 valleys) and at Γ (one valley, 0.30 eV lower). Here k is in the reciprocal axes of the conventional cell. Valleys with a barrier of under 15 meV between them count as one.", "The highest power factor is sought among the dopings of 10¹⁷ to 10²¹ per cm³ that give the coefficient the carriers' own sign, and leave the Fermi level within 0.5 eV of the gap. At 600 and 900 K it is still rising at one of those limits."]}, "run_times": {"this_property": ["r²SCAN+SOC single point with band energies, 3 runs (12 atoms, 60 k-points): from 10 s (bands at 26 k-points) to 15 s (bands at 125 k-points) on 16 vCPUs (AMD EPYC), summing to 36 s.", "BoltzTraP2, band interpolation and Boltzmann transport (12 atoms, 6 bands, 193 irreducible k-points): 5 s on 4 vCPUs (AMD EPYC).", "BoltzTraP2, band interpolation and search for valleys (12 atoms, 6 bands, 193 irreducible k-points): 4 s on 4 vCPUs (AMD EPYC).", "Together these used 10 vCPU-minutes."]}}